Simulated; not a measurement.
{"formula": "Tl2TeBr6", "space_group": "P4/mnc", "property": "the band gap in LAK, TASK, mTASK or HLE17, semilocal stand-ins for a hybrid", "method": {"name": "a meta-GGA made for gaps, starting from the crystal as relaxed in r²SCAN+rVV10", "program": "VASP 6.6.1", "settings": {"functional": "HLE17"}, "run_in": "HLE17", "in_general": "Each meta-GGA is self-consistent on the ground state's structure and magnetic order, without spin–orbit coupling. Against measured gaps, our mean signed errors for s–p semiconductors and for insulators over 4.5 eV were: TASK +0.1 and −0.5 eV, mTASK +0.4 and +0.5, LAK −0.2 and −2.4, HLE17 −0.3 and −1.7, and r²SCAN −0.6 and −2.5. All were low for oxides with empty d shells, and TASK averaged −0.7 in oxides and fluorides. VASP gives the levels, and our own scripts find the band edges. Any check in GPAW calls Libxc through a wrapper of our own for LAK and HLE17, and makes some of its PAW files afresh.", "caveats": ["HLE17's authors scaled its exchange and correlation empirically, partly to match semiconductors' measured band gaps, and this crystal may have been among those used."]}, "values": {"band_gap_in_HLE17_in_eV": 2.31, "excess_of_the_least_direct_gap_over_the_band_gap_in_HLE17_in_eV": 0.17}, "structure": {"cell": {"a": 7.28, "c": 10.987}, "sites": [["Tl", "4d", 0, 0.5, 0.25], ["Te", "2a", 0, 0, 0], ["Br", "4e", 0, 0, 0.2476], ["Br", "8h", 0.2052, 0.3097, 0]], "relaxed_in": "r²SCAN+rVV10", "starting_structure": "a measured one from the Crystallography Open Database"}, "notes_on_the_results": {"notes": ["Band gap in HLE17, by VASP, on the structure that r²SCAN+rVV10 gave: 2.31 eV, indirect, from M to R. The least direct gap is 2.48 eV, at R.", "Band gap in r²SCAN+rVV10 itself, by our DFT code in the ground state: 2.21 eV, indirect, from M to R."]}, "run_times": {"this_calculation": ["VASP, HLE17 ground state and band-edge search (18 atoms, 36 k-points): 19 min on 16 vCPUs (AMD EPYC)."]}}